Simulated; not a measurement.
{"formula": "Rb2Co[B6O7(OH)6]2·4H2O", "space_group": "P-1", "property": "relaxed structure and formation energy", "method": {"name": "r²SCAN+U (U = 2.3 eV on Co)", "program": "dft", "known_error": "On oxides and halides with a U in our tests, it missed measured formation enthalpies by 0.03 eV per atom and volumes by 1% on average. Its competing phases and elements may have used any of our builds. Put on one zero, their energies agreed within 0.13 meV per atom in nine of ten, but about one magnetic run in fifty ended in another state."}, "notes": ["A learned potential took the relaxation's first steps, and DFT finished it. No distortion of lower symmetry was looked for, except any that an order of spins or orbitals brings, so the crystal may be unstable against one.", "The hull is built from a list of measured and predicted phases of these elements, in the same method. Most of those were relaxed by a learned potential and then loosely by DFT, which in a few left the potential's cell as it was.", "The energies of the metals with a U, and of O₂, F₂ and Cl₂, each have a shift that is fitted to measured formation enthalpies.", "The formation energy leaves out zero-point energy, which matters with so much hydrogen.", "A label such as H1 counts that element's sites, in the structure's order.", "Our list of phases has no other structure of this formula, so none was compared.", "The relaxed crystal is itself among the listed phases, one from the Materials Project.", "In our tests on oxides, the gap in r²SCAN with a U missed measured ones by 0.5 eV on average, and was about as often too wide as too narrow.", "r²SCAN+U can choose the wrong magnetic order, or give one to a crystal that really has none."], "caution": "Some of these results are doubtful; see the notes after them.", "values": {"formation_energy_eV_per_atom": -1.922, "energy_above_hull_meV_per_atom": 0, "band_gap_eV": 4.04, "gap_is_direct": true, "least_direct_gap_eV": 4.04, "density_g_per_cm3": 2.34, "volume_Å3_per_atom": 9.39, "magnetic_order": "ferromagnetic", "kind_of_order_is_decided_in_this_method": false, "net_moment_μB_per_formula_unit": 3.0, "dimensions_of_bonding": 3, "is_polar": false, "nearest_neighbours_Å": {"H–O": 0.97, "B–O": 1.35, "Co–O": 2.09, "Rb–O": 2.85}, "neighbours": {"Rb": "9 O (8 at 2.85 to 3.11 and 1 at 3.62 Å) [1 more O at 3.94 Å]", "Co": "6 O (2 at 2.09, 2 at 2.12 and 2 at 2.14 Å) [CoO₆ octahedron]", "H1, H2, H3, H5, H8, H9 and H10": "1 O at 0.97 to 0.98 Å, facing 1 O at 1.79 to 1.93 Å (O–H···O 155 to 176°)", "H4 and H6": "1 O at 0.99 to 1.00 Å, facing 1 O at 1.62 to 1.67 Å (O–H···O 178 to 179°)", "H7": "1 O at 0.97 Å, facing 1 O at 2.02 Å (O–H···O 170°)", "B1, B5 and B6": "3 O at 1.35 to 1.38 Å", "B2, B3 and B4": "4 O at 1.43 to 1.53 Å", "O1 and O7": "1 H at 0.98 to 0.99 Å, 1 B at 1.45 to 1.49 Å and 1 Co at 2.09 to 2.14 Å (B–O–Co 125 to 127°)", "O2": "1 H at 0.98 Å, 1 B at 1.47 Å and 1 Rb at 3.62 Å", "O3 and O14": "1 H at 0.97 to 0.98 Å, 1 B at 1.37 Å and 2 Rb at 2.99 to 3.10 Å", "O4, O8, O11 and O15": "2 B at 1.35 to 1.48 Å (121 to 125° apart)", "O5 and O13": "2 B at 1.35 to 1.45 Å (121 to 123° apart) and 1 Rb at 2.85 to 2.93 Å", "O6": "2 H at 0.98 and 1.00 Å (105° apart), 1 Co at 2.12 Å and 1 Rb at 3.11 Å", "O9": "3 B (1 at 1.50, 1 at 1.51 and 1 at 1.53 Å)", "O10": "2 H at 0.97 and 0.98 Å (106° apart) and 1 Rb at 3.11 Å", "O12": "1 H at 0.98 Å and 1 B at 1.38 Å"}, "shortest_distances_of_other_pairs_Å": {"Rb–B": 3.4}, "lowest_mixture_of_other_formulas": [{"formula": "RbB5O7(OH)2·H2O", "space_group": "P2_1/c", "share_of_atoms": 0.615, "formation_energy_eV_per_atom": -2.219, "structure_is_by_analogy": true}, {"formula": "H2O", "space_group": "Cmc2_1", "share_of_atoms": 0.242, "formation_energy_eV_per_atom": -1.094, "structure_is_from": "the Materials Project"}, {"formula": "Co4B6O13", "space_group": "I-43m", "share_of_atoms": 0.088, "formation_energy_eV_per_atom": -2.239, "structure_is_from": "the Materials Project"}, {"formula": "H3BO3", "space_group": "P3_2", "share_of_atoms": 0.054, "formation_energy_eV_per_atom": -1.673, "structure_is_from": "the Materials Project"}], "energy_above_that_mixture_meV_per_atom": -3}, "structure": {"cell": {"a": 7.541, "b": 7.845, "c": 10.89, "alpha": 107.96, "beta": 94.9, "gamma": 90.6}, "sites": [["Rb", "2i", 0.2668, 0.6339, 0.6051], ["Co", "1a", 0, 0, 0], ["H", "2i", 0.0252, 0.3535, 0.0355], ["H", "2i", 0.1207, 0.0458, 0.6009], ["H", "2i", 0.1256, 0.3034, 0.2626], ["H", "2i", 0.1356, 0.9792, 0.7888], ["H", "2i", 0.1917, 0.2797, 0.7676], ["H", "2i", 0.2793, 0.1843, 0.1053], ["H", "2i", 0.2789, 0.4574, 0.8628], ["H", "2i", 0.3071, 0.9755, 0.8792], ["H", "2i", 0.3897, 0.4274, 0.0622], ["H", "2i", 0.3956, 0.2859, 0.6288], ["B", "2i", 0.1153, 0.5647, 0.29], ["B", "2i", 0.1279, 0.8911, 0.351], ["B", "2i", 0.1682, 0.6975, 0.1151], ["B", "2i", 0.3304, 0.0094, 0.2044], ["B", "2i", 0.3564, 0.1409, 0.4417], ["B", "2i", 0.4572, 0.7579, 0.0407], ["O", "2i", 0.0247, 0.7483, 0.037], ["O", "2i", 0.0548, 0.0606, 0.6771], ["O", "2i", 0.1034, 0.4152, 0.3296], ["O", "2i", 0.1171, 0.5501, 0.1611], ["O", "2i", 0.1271, 0.726, 0.3836], ["O", "2i", 0.1842, 0.9277, 0.8571], ["O", "2i", 0.2059, 0.1128, 0.1439], ["O", "2i", 0.2237, 0.0314, 0.4566], ["O", "2i", 0.222, 0.8617, 0.2279], ["O", "2i", 0.276, 0.3781, 0.7744], ["O", "2i", 0.3238, 0.6388, 0.041], ["O", "2i", 0.4087, 0.2988, 0.0391], ["O", "2i", 0.4171, 0.1235, 0.3243], ["O", "2i", 0.4374, 0.2755, 0.5449], ["O", "2i", 0.463, 0.9318, 0.1154]], "relaxed_in": "r²SCAN+U (U = 2.3 eV on Co)", "before_relaxation": {"source": "a calculated one from the Alexandria database", "space_group": "P-1", "cell": {"a": 7.692, "b": 7.943, "c": 11.065, "alpha": 108.31, "beta": 93.49, "gamma": 91.63}, "sites": [["Rb", "2i", 0.2639, 0.6384, 0.6006], ["Co", "1a", 0, 0, 0], ["H", "2i", 0.0186, 0.3577, 0.0393], ["H", "2i", 0.1189, 0.0526, 0.5964], ["H", "2i", 0.1283, 0.3022, 0.2551], ["H", "2i", 0.1321, 0.9909, 0.7852], ["H", "2i", 0.1892, 0.2818, 0.7551], ["H", "2i", 0.2824, 0.1836, 0.0986], ["H", "2i", 0.2847, 0.4547, 0.853], ["H", "2i", 0.3003, 0.9809, 0.8732], ["H", "2i", 0.3813, 0.4288, 0.0517], ["H", "2i", 0.3877, 0.2938, 0.6232], ["B", "2i", 0.1164, 0.5641, 0.2848], ["B", "2i", 0.1266, 0.8887, 0.3478], ["B", "2i", 0.1669, 0.6986, 0.1116], ["B", "2i", 0.3274, 0.0115, 0.2005], ["B", "2i", 0.3483, 0.1439, 0.4365], ["B", "2i", 0.4601, 0.7579, 0.0437], ["O", "2i", 0.0329, 0.7466, 0.0307], ["O", "2i", 0.0575, 0.0731, 0.676], ["O", "2i", 0.105, 0.4142, 0.3224], ["O", "2i", 0.1099, 0.5527, 0.157], ["O", "2i", 0.1346, 0.7242, 0.3793], ["O", "2i", 0.1771, 0.9367, 0.8515], ["O", "2i", 0.2089, 0.1126, 0.1388], ["O", "2i", 0.2165, 0.033, 0.4519], ["O", "2i", 0.2159, 0.8646, 0.2236], ["O", "2i", 0.2754, 0.3807, 0.7632], ["O", "2i", 0.3258, 0.6385, 0.0419], ["O", "2i", 0.4007, 0.2999, 0.03], ["O", "2i", 0.4093, 0.127, 0.3196], ["O", "2i", 0.4283, 0.2789, 0.5377], ["O", "2i", 0.4631, 0.9327, 0.115]]}}, "notes_on_the_results": {"notes": ["Through its 6 O, Co shares corners with 4 B. Through their 3 O, B1, B5 and B6 each share corners with 2 B (B–O–B 121 to 125°). Through its 4 O, B2 shares corners with 4 B (B–O–B 118 to 125°). Through their 4 O, B3 and B4 each share corners with 1 Co and 4 B (B–O–B 118 to 124°). That count leaves out Rb.", "The formation energy is relative to bcc Rb, Co's fitted energy, H₂ molecules, α-rhombohedral B and O₂'s fitted energy.", "The magnetic order is undecided, since the lowest states are too close to rank with confidence. The spins lie 7.5 Å or more apart and hardly couple, so they would be paramagnetic at all but the lowest temperatures.", "Occupations of the d shells' natural orbitals, out of 1 for each spin, with U = 2.3 eV on Co: Co, majority 1.00 × 5 and minority 1.00 × 2, 0.11, 0.10, 0.03.", "The electrons with a U may settle in several states, and this is the lowest that a search found in this cell.", "The band gap is direct, at the zone-boundary point k = (0.5, −0.5, 0). Both edges of the gap belong to the minority spin. The conduction bands are as low at the zone-boundary point k = (0, 0.5, −0.5), to within 0.01 eV. Here k is in the reciprocal axes of the conventional cell."]}, "run_times": {"relaxation_and_ground_state": ["The learned potential PET-OMat, first guess at the structure, which DFT may not use (65 atoms): 38 s on 4 vCPUs (AMD EPYC).", "r²SCAN+U single point, 21 runs: from 10 s (65 atoms, 12 k-points, light settings) to 3.3 min (130 atoms, 40 k-points, spin-polarised) on 16 vCPUs (Intel Xeon), summing to 15 min.", "r²SCAN+U search for the lowest filling of the orbitals, 2 runs (65 atoms, 6 k-points, spin-polarised, light settings): 37 s to 3.1 min each on 16 vCPUs (Intel Xeon).", "r²SCAN+U relaxation (65 atoms, 18 k-points, spin-polarised, 9 steps): 73 s on 16 vCPUs (Intel Xeon).", "r²SCAN+U single point with band energies, 2 runs (65 atoms, 80 k-points, spin-polarised): 1.9 min (bands at 83 k-points) and 2.1 min (bands at 30 k-points) on 16 vCPUs (Intel Xeon).", "Together these used 6.5 vCPU-hours."]}}